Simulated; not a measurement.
{"formula": "BaPb2BrF5", "space_group": "P4/nmm", "property": "band gap under pressure", "method": {"name": "r²SCAN, from cells of slightly less and more volume with the shape and atoms relaxed, at 0 K", "program": "dft", "known_error": "In our tests of r²SCAN on nine mostly stiff crystals without moments, the gap's dE/d ln V was on average 1.0 eV from the measured one and its dE/dP 7 meV per GPa, though a soft crystal's error per GPa can be many times that."}, "notes": ["The slopes leave out spin–orbit coupling, which can change them.", "The remaining notes are on the crystal's structure and ground state.", "Without spin–orbit coupling, the gap in r²SCAN of a halide of Tl or Pb is typically about 10% too narrow.", "With spin–orbit coupling a gap in r²SCAN is usually too narrow, so it needn't be nearer the real one than the gap without."], "caution": "Some of these results are doubtful; see the notes after them.", "values": {"gap_slope_with_pressure_meV_per_GPa": -44.4, "gap_slope_with_log_volume_eV": 1.83, "least_direct_gap_slope_with_log_volume_eV": 0.43, "hydrostatic_bulk_modulus_GPa": 41.1}, "structure": {"origin_choice": 2, "cell": {"a": 5.954, "c": 9.731}, "sites": [["Ba", "2a", 0.75, 0.25, 0], ["Pb", "2c", 0.25, 0.25, 0.2752], ["Pb", "2c", 0.25, 0.25, 0.6795], ["Br", "2b", 0.75, 0.25, 0.5], ["F", "2c", 0.25, 0.25, 0.0387], ["F", "8j", 0.0156, 0.0156, 0.8137]], "relaxed_in": "r²SCAN", "starting_structure": "a calculated one from the Materials Project"}, "ground_state": {"method": "r²SCAN", "program": "dft", "energy_above_hull_meV_per_atom": 0, "band_gap_eV": 3.81, "band_gap_with_spin_orbit_eV": 3.46, "magnetic_order": "none"}, "notes_on_the_results": {"notes": ["With 2% less and more volume (steps of 0.02 in ln V), and the shape and atoms relaxed, the pressure changes by +0.87 and −0.77 GPa, which is a bulk modulus of 41.1 GPa. Each 1% of volume changes a by 0.25% and c by 0.50%.", "The r²SCAN gap changes by −37 meV when squeezed and by +36 meV when stretched, so dE/d ln V is 1.83 eV and dE/dP is −44.4 meV per GPa.", "The least direct gap changes by −11 meV when squeezed and by +6 meV when stretched, so its dE/d ln V is 0.43 eV and its dE/dP is −10.5 meV per GPa. The two sides differ, so that slope is rough.", "A slope of under 1 eV in the volume is within the method's error, so even its sign is unsure."]}, "run_times": {"this_property": ["r²SCAN relaxation in a fixed cell, 5 runs (18 atoms, 128 k-points): from 10 s (1 step) to 23 s (5 steps) on 16 vCPUs (AMD EPYC), summing to 79 s.", "r²SCAN single point with band energies, 3 runs (18 atoms, 36 k-points, bands at 46 k-points): 9 to 11 s each on 16 vCPUs (AMD EPYC), summing to 31 s.", "Together these used 29 vCPU-minutes."]}}